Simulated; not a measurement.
{"formula": "GeSe", "space_group": "Pnma", "property": "lattice thermal conductivity", "of": {"temperature_K": 300}, "method": {"name": "the phonons' Boltzmann equation with three-phonon, four-phonon and isotope scattering, and wave-like tunnelling between branches, on forces from r²SCAN+rVV10", "program": "The DFT code, phono3py 4.13 and FourPhonon 1.3, with our own scripts for the force constants", "known_error": "In our test of r²SCAN+rVV10 near 300 K on 14 crystals of layers or chains, and none of molecules, it was typically a factor of 1.4 from the measured value, and mostly too high."}, "notes": ["The conductivity is a mean over directions, for the perfect lattice as it is at 0 K, whether or not that survives to this temperature.", "The force constants were fitted to the forces in 140 randomly displaced supercells, with Born charges found by perturbation theory with r²SCAN.", "Across weak bonds the value is the least sure: in three layered crystals, other random supercells moved it by 11 to 24%, and the ratio of the best direction to the worst by up to 37%.", "The strongest bonds set the cubic forces' share, which says little of a loosely held atom.", "The carriers' medians are weighted by the heat that each mode carries, and that of the free path needn't be the product of the other two. These medians follow whichever modes still carry the heat, so more scattering can raise them.", "The carriers' speed along a direction is only its part that way, and the figures that name no direction are of the mean.", "Branches are counted from the lowest at each wavevector.", "The phonons' mesh has 1,275 wavevectors, and a listed mode's share of the heat is that of all its equivalent wavevectors together. The modes nearest Γ also stand for the longer waves that the mesh misses, so their shares, and those of the lowest frequencies, depend on the mesh.", "Tunnelling between branches is in the conductivity, and is left out of the shares of the heat and of the medians. Tunnelling isn't calculated again for any figure in grains, with one isotope or without four-phonon scattering.", "The grains' walls are taken to scatter every phonon.", "Wavevectors q are in the reciprocal axes of the conventional cell.", "The remaining notes are on the crystal's structure and ground state.", "A real form can lie above another if it is made at high pressure or temperature. DFT can also misrank two forms, as r²SCAN puts rutile above anatase, and hcp Co above bcc."], "caution": "The crystal's structure or ground state is in some doubt; see the notes after the results.", "values": {"conductivity_W_per_m_K": 4.7, "conductivity_by_axis_W_per_m_K": {"a": 1.4, "b": 9.0, "c": 3.7}, "isotopically_pure_conductivity_W_per_m_K": 4.9, "conductivity_in_100_nm_grains_W_per_m_K": 3.5, "lattice_thermal_diffusivity_mm2_per_s": 2.8, "isochoric_heat_capacity_MJ_per_m3_K": 1.68, "heat_carriers": {"median_free_path_nm": 24, "median_speed_km_per_s": 1.6, "median_lifetime_ps": 13, "percent_of_heat_capacity_that_carries_half_the_heat": 3.8}, "heat_carriers_along_the_best_direction": {"median_speed_km_per_s": 1.6, "median_lifetime_ps": 13, "percent_of_heat_capacity_that_carries_half_the_heat": 2.9}, "heat_carriers_along_the_worst_direction": {"median_speed_km_per_s": 1.1, "median_lifetime_ps": 21, "percent_of_heat_capacity_that_carries_half_the_heat": 0.44}, "frequency_below_which_heat_is_carried_cm-1": {"50%": 50, "90%": 100}, "percent_of_heat_by_frequency_cm-1": {"0 to 20": 12, "20 to 40": 24, "40 to 60": 26, "60 to 80": 17, "80 to 100": 12, "100 to 120": 5, "120 to 140": 0, "over 140": 5}, "percent_of_heat_by_branch": {"1": 19, "2": 17, "3": 12, "4": 7, "5": 14, "6": 8, "7 to 24": 23}, "modes_that_carry_the_most_heat": [{"branch": 2, "at": "q = (0, 0, 1/15)", "equivalent_wavevectors": 2, "frequency_cm-1": 13, "speed_km_per_s": 2.6, "lifetime_ps": 170, "percent_of_heat": 1.6}, {"branch": 2, "at": "q = (0, 1/17, 0)", "equivalent_wavevectors": 2, "frequency_cm-1": 14, "speed_km_per_s": 2.6, "lifetime_ps": 120, "percent_of_heat": 1.2}, {"branch": 3, "at": "q = (0, 1/17, 0)", "equivalent_wavevectors": 2, "frequency_cm-1": 22, "speed_km_per_s": 4.1, "lifetime_ps": 42, "percent_of_heat": 1.0}, {"branch": 3, "at": "q = (1/5, 1/17, 0)", "equivalent_wavevectors": 4, "frequency_cm-1": 25, "speed_km_per_s": 3.5, "lifetime_ps": 31, "percent_of_heat": 1.0}, {"branch": 3, "at": "q = (0, 1/17, 1/15)", "equivalent_wavevectors": 4, "frequency_cm-1": 30, "speed_km_per_s": 3.9, "lifetime_ps": 25, "percent_of_heat": 0.9}, {"branch": 1, "at": "q = (0, 1/17, 1/15)", "equivalent_wavevectors": 4, "frequency_cm-1": 9, "speed_km_per_s": 2.0, "lifetime_ps": 81, "percent_of_heat": 0.8}, {"branch": 4, "at": "q = (1/5, 1/17, 2/15)", "equivalent_wavevectors": 8, "frequency_cm-1": 41, "speed_km_per_s": 3.2, "lifetime_ps": 20, "percent_of_heat": 0.8}, {"branch": 3, "at": "q = (1/5, 0, 0)", "equivalent_wavevectors": 2, "frequency_cm-1": 17, "speed_km_per_s": 2.7, "lifetime_ps": 56, "percent_of_heat": 0.7}], "heat_capacity_weighted_anharmonic_linewidth_percent_of_frequency": 0.98, "cubic_forces_at_classical_thermal_displacements_percent_of_harmonic": 18, "four_phonon_percent_of_heat_carrying_phonons_scattering": 12, "tunnelling_percent_of_conductivity": 3}, "measured": ["Measured: thermal conductivity 2.2 W/(m K) (polycrystal, 300 K).", "Measured: thermal conductivity 1.57 W/(m K) (polycrystal, 94% dense, 300 K, laser flash).", "Measured: thermal conductivity 2.5 W/(m K) (300 K).", "Measured: thermal conductivity 1.8 W/(m K) (polycrystal, 300 K)."], "structure": {"cell": {"a": 10.957, "b": 3.798, "c": 4.547}, "sites": [["Ge", "4c", 0.1242, 0.25, 0.1164], ["Se", "4c", 0.3518, 0.25, 0.9896]], "relaxed_in": "r²SCAN+rVV10", "starting_structure": "a measured one from the Crystallography Open Database"}, "ground_state": {"method": "r²SCAN+rVV10", "program": "dft", "energy_above_hull_meV_per_atom": 29, "magnetic_order": "none"}, "notes_on_the_results": {"notes": ["The conductivity would be 17% higher without four-phonon scattering, and 9% lower in the relaxation-time approximation.", "Our own correction for the longest sound waves, which phono3py's mesh samples poorly, gives 6% of the conductivity.", "A separate calculation of its harmonic spectrum, by frozen waves, found no imaginary mode at its own wavevectors.", "The remaining notes are on the crystal's structure and ground state.", "The crystal lies 29 meV per atom above another structure of this formula, one from Alexandria in space group R-3m.", "At its size, the gap in r²SCAN+rVV10 is typically 20 to 40% too narrow, by our tests, and can be under half the real one."]}, "run_times": {"this_property": ["Drawing of randomly displaced supercells: 1 s on 4 vCPUs (Intel Xeon).", "r²SCAN+rVV10 single point, 116 runs: from 11 s (24 atoms, 16 k-points) to 83 s (40 atoms, 12 k-points) on 16 vCPUs, summing to 61 min.", "r²SCAN+rVV10 single point, 28 runs (24 atoms, 12 k-points): 39 to 91 s each on 4 vCPUs, summing to 27 min.", "r²SCAN DFPT permittivity and Born charges with their ground state (8 atoms, 120 k-points, 288-point k-mesh for the field's response in a reduced basis): 3.1 min on 16 vCPUs (AMD EPYC).", "phono3py and FourPhonon, phonon Boltzmann transport with three-phonon scattering and randomly sampled four-phonon processes, after a fit of force constants to given forces (8 atoms, 1,275 three-phonon q-points): 3.4 min on 16 vCPUs (AMD EPYC).", "Together these used 20 vCPU-hours."]}}